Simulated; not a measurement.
{"formula": "YMg2ZrAu4", "space_group": "P4/mmm", "property": "electric field gradients and quadrupole couplings", "method": {"name": "r²SCAN", "program": "dft", "known_error": "These runs use's own PAW data, which differ from the ground state's."}, "notes": ["The gradients are for atoms at rest. Vzz is the tensor's principal value of largest size. A coupling is the size of eQVzz/h, for the isotope's tabulated quadrupole moment Q (Stone, IAEA, INDC(NDS)-0833, 2021). A site's number counts its element's sites in the structure's order.", "Spin–orbit coupling is left out, which can move the gradients at and beside Au. In our tests it moved some heavy elements' by next to nothing, and Bi's in Bi₂Se₃ by over half."], "caution": "Some of these results are doubtful; see the notes after them.", "structure": {"cell": {"a": 4.814, "c": 6.772}, "sites": [["Y", "1a", 0, 0, 0], ["Mg", "1b", 0, 0, 0.5], ["Mg", "1c", 0.5, 0.5, 0], ["Zr", "1d", 0.5, 0.5, 0.5], ["Au", "4i", 0, 0.5, 0.2679]], "relaxed_in": "r²SCAN", "starting_structure": "a calculated one from the Open Quantum Materials Database"}, "values": {"sites": {"Y": {"Vzz_1e21_V_per_m2": -0.08, "asymmetry": 0.0}, "Mg1": {"Vzz_1e21_V_per_m2": 0.56, "asymmetry": 0.0, "isotope": "25Mg", "quadrupole_coupling_size_MHz": 2.7, "highest_NQR_line_MHz": 0.81}, "Mg2": {"Vzz_1e21_V_per_m2": -0.58, "asymmetry": 0.0, "isotope": "25Mg", "quadrupole_coupling_size_MHz": 2.78, "highest_NQR_line_MHz": 0.833}, "Zr": {"Vzz_1e21_V_per_m2": -0.24, "asymmetry": 0.0, "isotope": "91Zr", "quadrupole_coupling_size_MHz": 1.01, "highest_NQR_line_MHz": 0.304}, "Au": {"Vzz_1e21_V_per_m2": 4.83, "asymmetry": 0.82, "Vzz_axis": "at right angles to c", "isotope": "197Au", "quadrupole_coupling_size_MHz": 63.9, "highest_NQR_line_MHz": 35.3}}}, "ground_state": {"method": "r²SCAN", "program": "dft", "energy_above_hull_meV_per_atom": 0, "magnetic_order": "none"}, "notes_on_the_results": {"notes": ["At Au, a coarser mesh of k-points changes the gradient by 11%.", "By Löwdin's projections in the DFT code, Au's d orbitals hold 9.66 electrons, and dxy + dx²−y² − (dxz + dyz)/2 − dz² is −0.02, with z along the axis of Vzz. These counts move charge from anions to cations, so they compare only between sites with like neighbours, and to about 0.03 electron. A positive imbalance makes Vzz more positive, but uneven p orbitals, which aren't counted, often outweigh it.", "The gradient at Au is less sure than the known error says. Those of linear gold(I) were 11 to 38% too small, and those of square-planar gold(III) up to 1.9 mm/s off, most of all where the measured one is near zero.", "At Y, Mg1, Mg2 and Zr, a coarser mesh of k-points may change the gradient by up to a quarter, or by 0.04 × 10²¹ V/m² where it is small.", "Where the asymmetry is near 1, Vzz's sign and axis say little."]}, "run_times": {"this_property": ["r²SCAN single point with electric field gradients (8 atoms, 2,592 k-points): 2.2 min on 4 vCPUs (Intel Xeon).", "r²SCAN single point with electric field gradients on a coarser k-mesh as a check (8 atoms, 1,210 k-points): 52 s on 4 vCPUs (Intel Xeon).", "r²SCAN single point (8 atoms, 500 k-points): 22 s on 4 vCPUs (AMD EPYC).", "Together these used 14 vCPU-minutes."]}}